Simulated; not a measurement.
{"step": "SiF3* → SiF2* + F*", "face": "MnP-type RhSi(011)", "about": "Part of a network of reactions for the thermal atomic layer deposition of RhSi on itself. The slab was cut from the crystal at rev-vdW-DF2's lattice (a = 5.570, b = 3.107, c = 6.393 Å), and is 7.0 Å thick, with its lowest 50% of atoms held and Si outermost. In rev-vdW-DF2 it had the lowest surface energy of 38 endings of 9 low-index faces that aren't polar, each in its smallest cell, at chemical potentials midway between those of the film's equilibria with its two neighbouring solids. In rev-vdW-DF2's tests of this slab with Cl, CO and an adatom, a finer k-mesh than the energies' moved an energy of adsorption by up to 0.02 eV (1.2%), and more held layers by 0.05 eV (3.8%), where the percentages are of those energies' mean size. The film is taken to be this form of the crystal, though it may grow in another, or be amorphous.", "method": "Plane-wave PAW DFT in our DFT code. rev-vdW-DF2 made the structures and vibrations, from starts that learned potentials proposed, and r²SCAN+rVV10, optB88-vdW and RPBE are single points on those structures. optB88-vdW is close kin to rev-vdW-DF2, so their agreement shows little, and RPBE has no dispersion, so it binds large fragments too weakly. A star marks what is adsorbed. Each fragment is alone in its cell on a clean face, where a film that grows is crowded and rough. Energies are electronic, with no zero-point energy unless they say so. The slab is Rh48Si48, with its lowest 48 atoms held, in a cell of 1.58 nm² by 22.5 Å, with a dipole correction. Its k-mesh is 2×2 shifted for structures and 2×2 shifted for energies, which are extrapolated from a Gaussian smearing of 0.2 eV. Each energy had a search for lower electronic states. rev-vdW-DF2's also tested for a magnet, and the other methods have spin only where it found one. Wavenumbers are with the slab held still, so by the reduced mass the stretch of a bond to one of its atoms is too low, by up to about half where that atom is much the lighter. Reactants and products are each at their lowest found, and apart, from runs that aren't among those timed here. Atoms count as bonded within 1.22 times the sum of their covalent radii plus 0.1 Å, and hollows of different stacking aren't told apart.", "search": "The learned potential PET-MAD began 18 scans and 40 guesses with the bonds half made, and refined the lowest, which it also tried at 24 other places. Another learned potential climbed from 32 copies of the lowest tops. DFT tried 3 of the lowest paths, and a lower one may exist. Moves between sites and conformers are taken to be faster than the step. One calculator jumped between all these structures, which is the likely cause of any warning on its trajectory's energy.", "known_errors": ["Against 15 barriers of small molecules on Ru, Rh, Ir and NiAl, derived from measurements (three are those of functionals that match molecular beams, one of them RPBE), the mean absolute error was 0.41 eV (46% of the mean size) in rev-vdW-DF2, 0.50 (55%) in r²SCAN+rVV10, 0.35 (39%) in optB88-vdW and 0.16 (18%) in RPBE. On average rev-vdW-DF2 put the 7 from the gas 0.56 eV (77%) too low, the 5 splittings on the surface 0.29 eV (31%) too low and the 3 recombinations 0.28 eV (22%) too high. In rev-vdW-DF2, 29 differences between them of over 0.2 eV (0.87 on average) were 58% off, and 86% had the right sign. So rev-vdW-DF2 missed our pass mark (0.2 eV and 25%, with differences under 50% off and 85% right in sign). RPBE met it. Trends between faces are barely tested. No measured case had a halogen, a precursor or a large ligand, or was on Mo or a silicide.", "A random 162 steps were searched again on PET-MAD alone, about three times as hard and from another seed. In rev-vdW-DF2 its top was over 0.1 eV lower (about 14% of a typical barrier) in 24, and that much higher in 11. Only 10 of the lower ones were converged saddles that lead to the products, and those were at most 0.5 eV lower.", "As a test of the program alone, VASP made r²SCAN+rVV10 single points on the same structures for 1099 steps of smaller fragments without spin. Its barriers differed from our DFT code's by a mean 0.004 eV (0.6% of their mean size), and by at most 0.03."], "outcome": "The top is a saddle that was converged on DFT's forces, with a negative curvature along its mode. DFT relaxations from its two sides gave the structures before and after it. Those could stop at 0.05 eV/Å, so either may be a shelf and no true minimum.", "top_above_the_reactants_eV": {"rev-vdW-DF2": 0.11, "r²SCAN+rVV10": 0.16, "optB88-vdW": 0.16, "RPBE": 0.18, "range": "0.07 eV, 46% of their mean size (0.05 eV without RPBE)"}, "reaction_energy_eV": {"rev-vdW-DF2": -0.37, "r²SCAN+rVV10": -0.34, "optB88-vdW": -0.34, "RPBE": -0.42, "range": "0.08 eV, 22% of their mean size (0.03 eV without RPBE)", "signs": "agree"}, "rates": {"about": "By transition-state theory, at kT/h over the highest in free energy of the top and the two sides, with no tunnelling, diffusion or count of equivalent paths. Where two fragments meet, a constant is per site, and is to be multiplied by both coverages. The adsorbate's atoms vibrate harmonically on a rigid slab, with imaginary modes and those under 50 cm⁻¹ raised to that, which understates the entropy of what is loosely bound.", "°C": [200, 300, 400], "forward": {"rev-vdW-DF2_zero_point_change_to_the_top_eV": -0.03, "rev-vdW-DF2_prefactor_over_the_top_at_300_°C_per_s": "1.4e+12", "log10_rate_constant_per_s": {"rev-vdW-DF2": [11.2, 11.4, 11.5], "r²SCAN+rVV10": [10.8, 11.0, 11.2], "optB88-vdW": [10.7, 11.0, 11.2], "RPBE": [10.5, 10.8, 11.1], "range": [0.7, 0.6, 0.4], "range_without_RPBE": [0.5, 0.4, 0.3]}}, "backward": {"rev-vdW-DF2_zero_point_change_to_the_top_eV": -0.01, "rev-vdW-DF2_prefactor_over_the_top_at_300_°C_per_s": "2.0e+12", "log10_rate_constant_per_s": {"rev-vdW-DF2": [7.3, 8.2, 8.8], "r²SCAN+rVV10": [7.1, 8.0, 8.7], "optB88-vdW": [7.1, 8.0, 8.7], "RPBE": [6.1, 7.2, 8.0], "range": [1.2, 1.0, 0.8], "range_without_RPBE": [0.2, 0.2, 0.1]}}}, "in_rev-vdW-DF2": {"apart": {"SiF3*": "Si to 2 Rh", "F*": "F to 1 Si", "SiF2*": "Si to 2 Rh"}, "along_the_path": {"before": {"eV_against_the_top_on_the_structures_mesh": -0.04, "parting_Si2–F3_Å": 1.73, "bonded": "Si to 1 Rh and 1 Si; F to 1 Si"}, "top": {"eV_against_the_top_on_the_structures_mesh": 0.0, "parting_Si2–F3_Å": 1.95, "bonded": "Si to 2 Rh and 1 Si; F to 1 Si"}, "after": {"eV_against_the_top_on_the_structures_mesh": -0.45, "parting_Si2–F3_Å": 3.27, "bonded": "Si to 2 Rh; F to 1 Si"}}, "at_the_top": {"bonds_to_the_slab_Å": {"Si2–Rh(s)": [2.36, 2.57], "Si2–Si(s)": [2.87], "F3–Si(s)": [1.81]}, "own_bonds_Å": {"F1–Si2": 1.6, "Si2–F3": 1.95, "Si2–F4": 1.61}, "bader_charge_e": -0.33, "bader_charges_e": {"F1": -0.85, "Si2": 2.25, "F3": -0.89, "F4": -0.85}, "work_function_eV": {"clean": 4.84, "with_it": 5.13}, "d_band_centre_of_the_bonded_atoms_when_clean_eV": -2.06, "largest_move_of_a_slab_atom_Å": 0.14, "wavenumbers_cm-1": "25i 78 88 111 160 191 236 290 363 469 807 853", "structure_Å": "F1 0.00 0.00 2.44; Si2 -0.32 -1.17 1.40; F3 -2.20 -1.46 1.80; F4 -0.01 -2.48 2.28; Rh(s) -0.88 -0.30 -0.72; Rh(s) 1.14 -2.19 -0.45; Si(s) -2.88 -1.44 0.13"}}, "run_times": ["a search for a fragment's poses with the learned potential PET-MAD (100 atoms): 442 s on 16 vCPUs (AMD EPYC).", "a search for a step's saddles with the learned potential PET-MAD (100 atoms): 464 s on 16 vCPUs (AMD EPYC).", "rev-vdW-DF2 search for a saddle and its ends in our DFT code, with the learned potential PET-MAD choosing the steps (100 atoms): 601 s on 16 vCPUs (AMD EPYC).", "rev-vdW-DF2 relaxation of a slab in our DFT code (96 atoms): 34 s on 16 vCPUs (AMD EPYC).", "rev-vdW-DF2 single point on a slab in our DFT code, with a search for lower electronic states, 3 runs (96 to 100 atoms): 20 to 224 s each on 16 vCPUs (AMD EPYC).", "r²SCAN+rVV10 single point on a slab in our DFT code, with a search for lower electronic states, 2 runs (96 to 100 atoms): 98 to 186 s each on 16 vCPUs (AMD EPYC).", "optB88-vdW single point on a slab in our DFT code, with a search for lower electronic states, 2 runs (96 to 100 atoms): 34 to 50 s each on 16 vCPUs (AMD EPYC).", "RPBE single point on a slab in our DFT code, with a search for lower electronic states, 2 runs (96 to 100 atoms): 19 to 26 s each on 16 vCPUs (AMD EPYC).", "searches for saddles and their ends with a learned potential, and not DFT (100 atoms): 19 s on one shared H100.", "rev-vdW-DF2 force constants of an adsorbate by finite differences in our DFT code (100 atoms): 1,102 s on 16 vCPUs (Intel Xeon)."]}